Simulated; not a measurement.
{"formula": "LaAuZn", "space_group": "P-6m2", "property": "relaxed structure and formation energy", "method": {"name": "r²SCAN", "program": "our DFT code", "known_error": "On alloys and other crystals with few anions or none in our tests, it missed measured formation enthalpies by 0.05 eV per atom and volumes by 1.5% on average. Its competing phases and elements may have used any of our builds. Put on one zero, their energies agreed within 0.13 meV per atom in nine of ten, but about one magnetic run in fifty ended in another state."}, "notes": ["A learned potential took the relaxation's first steps, and DFT finished it. No distortion of lower symmetry was looked for, except any that an order of spins or orbitals brings, so the crystal may be unstable against one.", "The values with spin–orbit coupling rest on a further run, with no atom moved. All the others leave it out. In our tests on six compounds, our DFT code and VASP differed by 0.01 eV per atom on average in the coupling's effect on the formation energy.", "The hull is built from a list of measured and predicted phases of these elements, in the same method. Most of those were relaxed by a learned potential and then loosely by DFT, which in a few left the potential's cell as it was.", "In our tests the cohesive energies of 22 transition metals missed by 0.4 eV per atom on average, and a compound carries its elements' errors in proportion.", "The states at the Fermi level are averaged over about 0.1 eV.", "The formation energy is relative to double hcp La, fcc Au and hcp Zn."], "structure": {"cell": {"a": 4.613, "c": 3.803}, "sites": [["La", "1a", 0, 0, 0], ["Au", "1d", "1/3", "2/3", 0.5], ["Zn", "1f", "2/3", "1/3", 0.5]], "relaxed_in": "r²SCAN", "before_relaxation": {"source": "a calculated one from the Alexandria database", "space_group": "P-6m2", "cell": {"a": 4.645, "c": 3.812}, "sites": [["La", "1a", 0, 0, 0], ["Au", "1d", "1/3", "2/3", 0.5], ["Zn", "1f", "2/3", "1/3", 0.5]]}}, "values": {"formation_energy_eV_per_atom": -0.716, "energy_above_hull_meV_per_atom": 9, "cohesive_energy_eV_per_atom": 3.66, "band_gap_eV": 0.0, "states_at_fermi_level_per_eV_per_atom": 0.8, "unenhanced_sommerfeld_coefficient_mJ_per_K2_per_mol_of_atoms": 1.87, "density_g_per_cm3": 9.51, "volume_Å3_per_atom": 23.36, "magnetic_order": "none", "formation_energy_with_spin_orbit_eV_per_atom": -0.74, "band_gap_with_spin_orbit_eV": 0.0, "states_at_fermi_level_with_spin_orbit_per_eV_per_atom": 0.73, "dimensions_of_bonding": 3, "is_polar": false, "nearest_neighbours_Å": {"Au–Zn": 2.66, "La–Zn": 3.27}, "neighbours": {"La": "6 Zn at 3.27 Å, 6 Au at 3.27 Å and 2 La at 3.80 Å", "Au": "3 Zn at 2.66 Å and 6 La at 3.27 Å", "Zn": "3 Au at 2.66 Å and 6 La at 3.27 Å"}, "shortest_distances_of_other_pairs_Å": {"Au–Au": 3.8, "Zn–Zn": 3.8}, "lowest_mixture_of_other_formulas": [{"formula": "La3Au4Zn2", "space_group": "C2/m", "share_of_atoms": 0.5, "formation_energy_eV_per_atom": -0.798, "structure_is_from": "OQMD"}, {"formula": "LaZn4", "space_group": "Cmcm", "share_of_atoms": 0.278, "formation_energy_eV_per_atom": -0.372, "structure_is_from": "the Materials Project"}, {"formula": "LaAu", "space_group": "Cmcm", "share_of_atoms": 0.222, "formation_energy_eV_per_atom": -0.9, "structure_is_from": "the Materials Project"}], "energy_above_that_mixture_meV_per_atom": -13}, "notes_on_the_results": {"notes": ["The crystal lies 9 meV per atom above another structure of this formula, one built by analogy with a form of CeAuZn, in space group Pnma. That structure has a formation energy of −0.725 eV per atom and 22.8 Å³ per atom, and is listed with 12 atoms in its primitive cell. On its own mesh of k-points, that structure's gap is zero in r²SCAN.", "No lower state came from starting with parallel or opposed spins. The first, coarse run had moments, which died in the relaxation."]}, "run_times": {"relaxation_and_ground_state": ["The learned potential PET-MAD, first guess at the structure, which DFT may not use (3 atoms): 10 s on 4 vCPUs (AMD EPYC).", "Our DFT code, r²SCAN single point, 10 runs: from 6 s (3 atoms, 640 k-points, light settings) to 28 s (6 atoms, 384 k-points, spin-polarised, light settings) on 4 vCPUs (AMD EPYC), summing to 1.9 min.", "Our DFT code, r²SCAN relaxation, 2 runs (3 atoms, 640 k-points, spin-polarised, 5 steps): 21 to 22 s each on 4 vCPUs (AMD EPYC).", "Our DFT code, r²SCAN relaxation (3 atoms, 4,050 k-points, 4 steps): 10 s on 16 vCPUs (AMD EPYC).", "Our DFT code, r²SCAN single point with band energies (3 atoms, 810 k-points, bands at 234 k-points): 9 s on 4 vCPUs (AMD EPYC).", "Our DFT code, r²SCAN single point with density of states (3 atoms, 2,535 k-points): 15 s on 4 vCPUs (AMD EPYC).", "Our DFT code, r²SCAN+SOC single point with density of states (3 atoms, 2,535 k-points): 19 s on 16 vCPUs (AMD EPYC).", "Together these used 21 vCPU-minutes."]}}